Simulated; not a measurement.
{"formula": "InAl7N8", "space_group": "Cm", "property": "point defect", "of": {"defect": "N on In's site"}, "method": {"name": "HSE06 supercell at one k-point, with the atoms relaxed from where r²SCAN left them after a search in PBEsol, and corrected for its size, with r²SCAN's changes of energy in a larger supercell of 128 atoms", "program": "VASP 6.6.1, with our DFT code for the band gap and the permittivities, and pydefect 0.10.1 for the correction", "known_error": "This sort of defect wasn't checked systematically, but donors' levels deeper than 0.1 eV were 0.3 eV from measured ones on average, and anion vacancies' 0.5 eV; those tests had no larger supercell and no relaxation in the hybrid."}, "notes": ["Charges from +2 to −2 were calculated, in a supercell of 64 atoms whose images lie 9.8 Å apart. There, at one mean-value k-point, away from Γ, VASP relaxed 21 defect structures with PBEsol, and then, with r²SCAN, the best at each charge that the defect held. A relaxation stops, often at its first step in the second functional, once it is predicted to gain under 4 meV more in the first or 8 meV in the second, and that gain is counted. One that runs out of steps may have up to 50 meV left. The size correction (after Kumagai and Oba) uses a static permittivity of 8.2 to 9.5 by axis.", "Only the nearest neighbours are listed, so longer bonds may be left out.", "The remaining notes are on the crystal's structure and ground state.", "The gap in r²SCAN is typically 20 to 30% too narrow, by our tests."], "caution": "Some of these results are doubtful; see the notes after them.", "values": {"host_band_gap_eV": 4.55, "stable_charges": null, "transition_levels": [{"charges": "+2/+1", "above_valence_band_eV": 1.28, "below_conduction_band_eV": 3.27}, {"charges": "+1/0", "above_valence_band_eV": 2.32, "below_conduction_band_eV": 2.22}, {"charges": "0/-1", "above_valence_band_eV": null, "below_conduction_band_eV": null}, {"charges": "-1/-2", "above_valence_band_eV": null, "below_conduction_band_eV": null}], "capture_of_a_carrier": {"charge_before": 0, "captures": "hole", "zero_phonon_line_eV": 2.32, "relaxation_energy_eV": 0.98, "mean_phonon_energy_meV": 67, "huang_rhys_factor": 14.7, "classical_barrier_to_nonradiative_capture_eV": 0.46, "emission_peak_if_radiative_eV": 1.34, "emission_width_at_300_K_eV": 0.65}}, "structure": {"cell": {"a": 10.17, "b": 6.314, "c": 7.463, "beta": 132.77}, "sites": [["In", "2a", 0, 0, 0], ["Al", "2a", 0.0872, 0, 0.6678], ["Al", "2a", 0.5007, 0, 0.0077], ["Al", "2a", 0.5767, 0, 0.6676], ["Al", "4b", 0.2497, 0.2528, 0.5039], ["Al", "4b", 0.3372, 0.2498, 0.1753], ["N", "2a", 0.2086, 0, 0.0022], ["N", "2a", 0.277, 0, 0.6696], ["N", "2a", 0.6919, 0, 0.0059], ["N", "2a", 0.7505, 0, 0.6437], ["N", "4b", 0.0273, 0.2674, 0.1858], ["N", "4b", 0.4389, 0.2528, 0.5055]], "relaxed_in": "r²SCAN", "starting_structure": "an ordered model of a disordered alloy, made by putting other elements into a structure from the Materials Project or the Crystallography Open Database and relaxing it with the learned potential PET-OMat"}, "ground_state": {"method": "r²SCAN", "program": "our DFT code", "energy_above_hull_meV_per_atom": 46, "magnetic_order": "none"}, "notes_on_the_results": {"notes": ["VASP then relaxed the perfect cell and five of the defect's structures in HSE06, on the same lattice. The perfect cell's atoms moved by up to 0.01 Å, which gained 0.01 eV, and the defect's structures were given the same moves beforehand. The valence-band top is the perfect cell's highest level, moved by r²SCAN's step from its k-point to the true top. The gap of 4.55 eV is HSE06's by our DFT code on r²SCAN's structure, plus the 0.02 eV by which relaxing widened it at the cell's k-point.", "The study in r²SCAN has these doubts. A separate search, for the crystal's doping limits, found this defect lower in the first supercell, with a formation energy at the valence-band top of 16.67 eV at a charge of −3 and 22.00 eV at −4. So which charges are stable isn't settled, nor is any level or energy that this undercuts. The hybrid started only from its structures, so a level beside a charge of −1, −2, −3 and −4 isn't settled here either.", "With r²SCAN, VASP also relaxed the states that are stable or nearly so in a larger supercell, of 128 atoms whose images lie 12.0 Å apart, and corrected them likewise. That changed their energies by +0.16 eV at +2, +0.12 eV at +1, +0.20 eV at 0, −0.01 eV at −1 and −0.13 eV at −2. HSE06 wasn't run in that cell, and its energies at those charges are given the same changes. A still larger cell might move a level by up to as much again, either way.", "As the Fermi level rises through the gap, the defect's charge seems to go from +2 to +1, then 0, then −1, then −2. (+2/+1) lies 1.28 eV above the valence-band top and 3.27 eV below the conduction-band bottom. (+1/0) lies 2.32 eV above the valence-band top and 2.22 eV below the conduction-band bottom. (0/−1) isn't settled, and came out 2.67 eV above the valence-band top and 1.88 eV below the conduction-band bottom. (−1/−2) isn't settled, and came out 3.76 eV above the valence-band top and 0.79 eV below the conduction-band bottom.", "Counting from the valence-band top, the study from r²SCAN's energies, in HSE06's gap of 4.53 eV on r²SCAN's structure, has (+2/+1) at 1.22 eV; (+1/0) at 2.43 eV; (0/−1) at 2.61 eV; (−1/−2) at 3.76 eV. Not all of that study's levels are settled.", "At a charge of +2, it has 4 N at 1.53 to 1.56 Å, where In had 4 N at 2.07 to 2.10 Å. At a charge of +1, with one unpaired electron and 58% of the atoms' spin on one N, it has 3 N at 1.47 Å, where In had 4 N at 2.07 to 2.10 Å, and lies 0.4 Å off the site. At a charge of 0, it has 3 N at 1.53 to 1.56 Å, where In had 4 N at 2.07 to 2.10 Å, and lies 0.3 Å off the site. At a charge of −1, with one unpaired electron and 71% of the atoms' spin on one N, it has 2 N at 1.44 Å, where In had 4 N at 2.07 to 2.10 Å, and lies 1.0 Å off the site. At a charge of −2, it has 2 N at 1.56 Å, where In had 4 N at 2.07 to 2.10 Å, and lies 1.1 Å off the site.", "The defect's own relaxation in HSE06 gained 0.00 eV at +2, 0.01 eV at +1, 0.01 eV at 0, 0.05 eV at −1 and 0.01 eV at −2.", "At a charge of 0 the defect can capture a hole from the valence-band top, which frees 2.32 eV. The atoms then move, by 2.0 amu^½ Å in mass-weighted distance, and give 0.98 eV to phonons, so the emission peaks at 1.34 eV. Of that relaxation, 0.23 eV is the correction for the cell's size, mostly for the ions' polarisation beyond it. The motion and its forces are only those within the cell. By the forces that set off that motion, the phonons' mean energy is 67 meV, and so the Huang–Rhys factor is 15. That makes the band 0.60 eV wide at half its height in the cold, and 0.65 eV at 300 K. The two states' parabolas cross 0.46 eV up, which is the classical barrier to capture without light. Any error in HSE06's gap passes into these energies. Stiff modes rule the phonons' mean energy, so the Huang–Rhys factor is a lower bound. In our one test, HSE06 put the emission of C in GaN 0.6 eV too low.", "HSE06 often makes so wide a gap too narrow, by a few tenths of an eV or, in the widest, by over 2 eV, so levels may lie further from one edge or both than is given, and one just inside the true gap may be missed."]}, "run_times": {"this_property": ["Our DFT code, r²SCAN single point (16 atoms, 63 k-points): 10 s on 4 vCPUs (AMD EPYC).", "Our DFT code, HSE06 single point (16 atoms, 32 k-points): 27 s on 16 vCPUs (AMD EPYC).", "Our DFT code, r²SCAN single point with band energies (16 atoms, 108 k-points, bands at 4 k-points): 10 s on 4 vCPUs (AMD EPYC).", "Our DFT code, r²SCAN DFPT Γ-point phonons, permittivity and Born charges with their ground state (16 atoms, 63 k-points, 63-point k-mesh for the density and further k-points of its own for the field's response): 34 s on 16 vCPUs (Intel Xeon).", "pydefect, finite-size charge corrections, 28 runs: 2 to 3 s each on 4 vCPUs, summing to 63 s.", "Its runs, timed or not, include those on the perfect crystal, and the semilocal search for the defect's structures."]}}